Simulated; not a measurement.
{"formula": "AuSn4", "space_group": "Ccce", "property": "dilute substitutional solute", "of": {"solute": "Ge"}, "method": {"name": "r²SCAN supercell, relaxed in a fixed cell and corrected for its strain", "program": "dft", "known_error": "In pure non-magnetic metals, plain r²SCAN missed 22 measured heats of solution by 0.13 eV on average and up to 0.5, 32 changes of volume by 0.6 Å³ and up to 3.8, with transition metals' the worst, and 18 bindings with a vacancy by 0.07 eV and up to 0.2, and all three heats at saturation were 0.3 to 0.7 eV too high; no compound was checked."}, "notes": ["One atom of Ge took the place of one of Sn or Au in a supercell of 60 atoms that repeats every 11.9 Å, and the atoms were relaxed in the fixed cell. Each of two unlike sites was calculated.", "The values leave out spin–orbit coupling.", "The remaining notes are on the crystal's structure and ground state.", "r²SCAN puts grey tin, the reference for Sn, about 0.1 eV per atom too far below white tin, the metal (against the real difference in Mehl et al., arXiv:2010.07168). So a metal's formation energy can be about 0.1 eV too high for each Sn atom, as our fit to measured intermetallics also finds, with a wide scatter. That changes its energy above the hull only where elemental Sn is a competing phase."], "structure": {"origin_choice": 2, "cell": {"a": 6.577, "b": 11.854, "c": 6.538}, "sites": [["Au", "4a", 0, 0.25, 0.25], ["Sn", "16i", 0.1647, 0.1194, 0.5852]], "relaxed_in": "r²SCAN", "starting_structure": "a calculated one from the Materials Project"}, "values": {"replaces": "Sn", "heat_of_solution_from_its_element_eV": 0.41, "chemical_potential_of_the_replaced_atom_for_that_heat_from_its_element_eV": 0.0, "heat_of_solution_at_saturation_eV": 0.41, "change_of_volume_Å3_per_solute_atom": -6.9}, "ground_state": {"method": "r²SCAN", "program": "dft", "energy_above_hull_meV_per_atom": 85, "magnetic_order": "none"}, "notes_on_the_results": {"notes": ["Its heat of solution on Sn is 0.41 eV, counted from Ge (space group Fd-3m). By these energies the host lies above a mixture of other phases, and so can't grow in equilibrium. The conditions that those would set stand in for its growth, with a chemical potential, counted from the element at 0 K, of 0.00 eV for Sn. The heat would be 0.94 eV on Au. None of the compounds of Ge that were calculated would form first in that growth, so the heat at saturation is the same. The higher the heat at saturation, the less dissolves. The host lies 85 meV per atom above its competing phases of other formulas, and is taken as level with them for the chemical potentials, which is a convention: setting them by the host and some of those phases could move a heat by many times that much.", "With the Ge on Sn, relaxing moves the nearest atoms: 2 Au by 0.09 Å inwards; 6 Sn by 0.01 to 0.20 Å inwards. The Ge ends 0.10 Å off the site, and as nearest neighbours has 2 Au at 2.74 to 2.77 Å and 7 Sn at 2.91 to 3.49 Å. By the cell's stress and the host's bulk modulus, each atom of Ge would shrink the crystal by 6.9 Å³, or 27% of a mean atom's volume. This state has no moments, and no run started with one on the solute.", "On Au the Ge would change the volume by +6.6 Å³, and has 8 Sn at 2.97 Å.", "No site between the atoms was calculated. Each cell was relaxed again after the Ge had been pushed 0.3 Å off its place, so that no symmetry could hold it. That gained no more than 0.02 eV. A lower form may still have been missed. Zero-point motion and the entropy of vibrations are left out."]}, "run_times": {"this_property": ["Choice of a supercell: 2 s on 16 vCPUs (AMD EPYC).", "r²SCAN single point, 5 runs: from 15 s (10 atoms, 750 k-points) to 9.4 min (60 atoms, 5×5×5 k-mesh) on 16 vCPUs (AMD EPYC), summing to 14 min.", "r²SCAN relaxation in a fixed cell, 6 runs (60 atoms, 16 k-points): from 68 s (4 steps) to 2.4 min (5 steps) on 16 vCPUs (AMD EPYC), summing to 11 min.", "Together these used 6.7 vCPU-hours.", "Its runs, timed or not, include those on the perfect crystal, but not any shared ones behind its elements' energies and its competing phases."]}}